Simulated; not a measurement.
{"formula": "YFeGa3", "space_group": "Pm-3m", "property": "orbital make-up of the electronic states", "method": {"name": "r²SCAN, with Löwdin's projections of the states", "program": "our DFT code", "known_error": "In our tests on 61 crystals, our DFT code and VASP agreed within 0.05 eV on a centre and 1 point on a share nine times in ten, but another choice of orbitals often changes a share by 10 to 60% of itself, and typically moves a centre by 0.1 eV, or by 0.3 for an early metal's d and 0.7 for a metal's p."}, "notes": ["Our DFT code projects the states on free atoms' orbitals, made orthogonal by Löwdin's method, and our own script averages over energy, so counts and shares are approximate.", "A shell's centre is the mean energy of the middle 80% of its filled states, over all its element's atoms, and its marks are the means around their 10% and 90% points. Its count includes its share of the bonds, so a formally empty shell has one too.", "Energies are from the Fermi level, and states are counted down to −12 eV, or −17 for Y 4d, Ga 4s and Ga 4p. A shell may have gaps between its marks, so its centre is a mean and needn't be a level. Weight in a distant band can pull a mark far out, and the centre too.", "Densities of states are of both spins, and are converged to about 5%, except beside narrow peaks and in dips. Those at the Fermi level are averaged over about 0.1 eV, so beside a steep edge they take in its tail.", "The rest of the states lies in shells that aren't named, such as most elements' outer s, or in no orbital, as between the atoms. Most metals' empty p shells aren't projected on, so their neighbours' counts and shares take in part of that weight.", "The d shell of Y is wide enough to take in part of the neighbours' states, so its weight in the filled states and at the Fermi level can be too high.", "The remaining notes are on the crystal's structure and ground state.", "r²SCAN puts the magnetic metals Cr, Fe and Co too low in energy beside many of their compounds, so one that has been made can seem unstable, most of all where that element is among its competing phases.", "r²SCAN can give a metal moments that are too large, or that the real one lacks, and can choose the wrong order."], "caution": "The crystal's structure or ground state is in some doubt; see the notes after the results.", "structure": {"cell": {"a": 6.371}, "sites": [["Y", "3c", 0, 0.5, 0.5], ["Fe", "3d", 0.5, 0, 0], ["Ga", "1b", 0.5, 0.5, 0.5], ["Ga", "8g", 0.2067, 0.2067, 0.2067]], "relaxed_in": "r²SCAN", "starting_structure": "a guess, made by putting other elements into another crystal's structure, and relaxing or resizing it with learned potentials"}, "values": {"filled_shells": {"Y 4d": {"electrons_per_atom": 2.4, "centre_eV": -2.65, "lower_mark_eV": -6.8, "upper_mark_eV": -0.6}, "Fe 3d": {"electrons_per_atom": 6.8, "centre_eV": -2.28, "lower_mark_eV": -3.9, "upper_mark_eV": -0.5}, "Ga 4s": {"electrons_per_atom": 1.1, "centre_eV": -6.66, "lower_mark_eV": -9.7, "upper_mark_eV": -2.7}, "Ga 4p": {"electrons_per_atom": 2.2, "centre_eV": -3.36, "lower_mark_eV": -7.9, "upper_mark_eV": -0.9}}, "states_at_the_fermi_level_per_eV_per_atom": 0.43, "mean_states_per_eV_per_atom_in_ranges_from_the_fermi_level": {"−1.5 to 0 eV": 0.6, "−0.3 to 0 eV": 0.48, "0 to 0.3 eV": 0.4, "0 to 1.5 eV": 0.45}, "shares_at_the_fermi_level_percent": {"Fe 3d": 52, "Ga 4p": 25, "Y 4d": 14, "Ga 4s": 5, "the rest": 4}, "states_at_the_fermi_level_per_eV_per_atom_of_its_element": {"Y 4d": 0.31, "Fe 3d": 1.11, "Ga 4s": 0.035, "Ga 4p": 0.18}}, "ground_state": {"method": "r²SCAN", "program": "our DFT code", "energy_above_hull_meV_per_atom": 100, "magnetic_order": "antiferromagnetic"}, "notes_on_the_results": {"notes": ["Within 1.5 eV of the Fermi level the density of states, per eV and atom and averaged over about 0.1 eV, is highest (0.76) at −0.75 eV. Within 1.5 eV of the Fermi level it is lowest (0.34) at +0.35 eV.", "The remaining notes are on the crystal's structure and ground state.", "A non-collinear magnetic order, of which none was calculated, is likely to be lower.", "In its magnetic order, a distortion shifts atoms by up to 0.05 Å, which is averaged out in the structure that is given."]}, "run_times": {"this_property": ["Our DFT code, r²SCAN single point with density of states (30 atoms, 108 k-points, 726-point k-mesh for the density of states, spin-polarised): 6.0 min on 16 vCPUs (Intel Xeon)."]}}